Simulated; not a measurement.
{"formula": "NiVSe4", "space_group": "Cm", "property": "band gap", "method": {"name": "HSE06, without phonons or spin–orbit coupling", "program": "dft", "known_error": "In our tests HSE06 left no gap in two magnets that are measured to have one of about 1 eV or more."}, "notes": ["The calculation keeps the crystal's symmetry, so it could miss a gap that needs orbitals or charges to order, or atoms to pair.", "The remaining notes are on the crystal's structure and ground state.", "Without a U, r²SCAN+rVV10 can turn an insulating sulfide or selenide with moments into a metal, as r²SCAN did GaV₄S₈ in our tests, though most such metals had no gap in HSE06 either.", "r²SCAN+rVV10 can give a metal moments that are too large, or that the real one lacks, and can choose the wrong order."], "caution": "The crystal's structure or ground state is in some doubt; see the notes after the results.", "values": {"band_gap_eV": 0.0}, "structure": {"cell": {"a": 12.825, "b": 3.441, "c": 6.088, "beta": 117.91}, "sites": [["Ni", "2a", 0, 0, 0], ["V", "2a", 0.4947, 0, 0.5156], ["Se", "2a", 0.1163, 0, 0.4455], ["Se", "2a", 0.3822, 0, 0.0459], ["Se", "2a", 0.6232, 0, 0.9681], ["Se", "2a", 0.8665, 0, 0.5528]], "relaxed_in": "r²SCAN+rVV10", "starting_structure": "a calculated one from the Alexandria database"}, "ground_state": {"method": "r²SCAN+rVV10", "program": "dft", "energy_above_hull_meV_per_atom": 62, "band_gap_eV": 0.0, "magnetic_order": "ferromagnetic", "kind_of_order_is_decided_in_this_method": false}, "notes_on_the_results": {"notes": ["Neither spin has a gap at the Fermi level in HSE06.", "The remaining notes are on the crystal's structure and ground state.", "The crystal's relaxation moved far from the starting structure.", "The magnetic order is undecided, since the lowest states are too close to rank with confidence."]}, "run_times": {"this_property": ["HSE06 single point with band energies, 2 runs (6 atoms, 135 k-points, bands at 10 k-points, spin-polarised): 82 to 87 s each on 16 vCPUs (AMD EPYC).", "PBEsol+U single point, 6 runs (6 atoms, 36 k-points, spin-polarised): 9 to 16 s each on 4 vCPUs (AMD EPYC), summing to 65 s.", "PBEsol+U search for the lowest filling of the orbitals (6 atoms, 36 k-points, spin-polarised, light settings): 64 s on 4 vCPUs (AMD EPYC).", "Together these used 54 vCPU-minutes."]}}